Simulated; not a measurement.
{"material": "amorphous Ga₁O₁.₂₉N₀.₁₄ on monolayer MoTe₂", "family": "amorphous insulators on monolayer channels", "design": {"channel": "MoTe2", "host": "Ga", "guest": null, "share": 0.5, "nitrogen": 0.1}, "what": "one periodic stack of amorphous Ga₁O₁.₂₉N₀.₁₄ and monolayer MoTe₂, with two interfaces", "formula": "Ga70Mo12H8N10O94Te24", "method": "A stack is periodic, with one perfect trigonal prismatic sheet of 12 formula units between the two faces of a film of the insulator. The film was melted and quenched alone by the learned potential PET-MAD, with every mass set to 25 u, and four hydrogens on each face, which extra anions balance (two H₂O in an oxide). Restraints kept it within 21 Å, the anions apart, and each hydrogen on an anion near its face. That potential, with D3's dispersion, laid the sheet on the film and set the stack's height. Then r²SCAN+rVV10 relaxed its atoms for up to about eight steps at Γ, and r²SCAN at one other k-point lined up the sheet and the film's middle by the potentials at their atoms. The insulator's edges are medians over 6 cells of the glass alone, which PET-MAD quenched and r²SCAN relaxed. They are from PBE0 with 1/ε∞ of exact exchange, in one snapshot of PET-MAD's zero-point and 300 K vibrations. The sheet is cut from the 2H crystal, as r²SCAN+rVV10 relaxes that. Its edges are the free sheet's in HSE06, each moved as spin–orbit coupling moves r²SCAN's. The code is our DFT code, but for the crystal, the spin–orbit shifts and the glass's ε∞, which are VASP's.", "check_against_measurements": {"summary": "This method failed its check, against 20 barriers for holes by photoemission on MoS₂ and WS₂ of one or more layers. A change of insulator was 1.31 eV off (root mean square), where 0.5 was allowed and predicting no change gives 1.28. The values were 1.0 eV off, and the worst, one each of TiO₂ and ZnO, 2.5 eV. Three changes of channel on silica were 0.95 eV off, against 0.57. Six conduction edges by internal photoemission were from 0.4 eV too low to 1.4 eV too high. These figures are from before hydrogen was tethered to the anions in the melt. The channel's gap, which the barrier for electrons subtracts, is unchecked, as are the density, the permittivity and the bonds.", "properties": {}}, "caveats": ["The barriers rest on the dipoles of the film's faces, which the potential and the assumed amount of hydrogen set, and the standard errors leave that out. The potential feels no long-range field, and nothing keeps a film unpolarised. So a stack's barriers are for the film's middle, between faces whose own can differ by 2 eV. An insulator that is grown on a sheet may meet it quite differently, and its screening of the sheet's gap isn't included.", "A stack has a gap if r²SCAN gives it over 0.3 eV at its one k-point. The others are averaged in, and the mean is unsound if they are the majority.", "By our own rule, a cell is partly crystallised if its cations' strongest Bragg peak is over half a perfect crystal's. Glassy ones have 0.15 to 0.4 of it, and some lie between.", "The hybrid's gaps of these glasses can miss those of real films by about 2 eV either way. Silica's is 9.9 eV against a measured 8.9 (Afanas'ev and Stesmans, 2000).", "The quick quench leaves defects in some films, such as molecules of water, or silicon with under four anions."], "this_stack": {"electron_barrier_ev": -0.619, "hole_barrier_ev": 3.541, "r2scan_gap_at_one_k_point_ev": 0.852}, "mean_of_all_stacks": {"electron_barrier_ev": -0.488, "hole_barrier_ev": 3.404, "percent_with_a_gap": 93.75}, "partly_crystallised": false, "strongest_bragg_peak_of_the_cations": 0.165, "closest_pair_across_without_hydrogen": {"atoms": "Te–O", "angstrom": 2.8}, "hydrogens_on_no_anion": 0, "oxygens_with_two_or_more_hydrogens": 0, "quench_ps": 15.3, "structure_from_learned_potential": {"lattice_angstrom": [[12.271, 0.0, 0.0], [-6.135, 10.627, 0.0], [0.0, 0.0, 26.756]], "sites_fractional": [["Mo", 0.1487, 0.6519, 0.0629], ["Te", 0.8181, 0.3201, 0.9957], ["Te", 0.8124, 0.3128, 0.1264], ["Mo", 0.316, 0.9851, 0.0623], ["Te", 0.9834, 0.6535, 0.9958], ["Te", 0.9829, 0.6556, 0.1289], ["Mo", 0.1513, 0.153, 0.0621], ["Te", 0.8155, 0.8177, 0.9943], ["Te", 0.8165, 0.8208, 0.1287], ["Mo", 0.3165, 0.4867, 0.063], ["Te", 0.9856, 0.1519, 0.9938], ["Te", 0.9827, 0.151, 0.1286], ["Mo", 0.4824, 0.818, 0.0617], ["Te", 0.151, 0.4872, 0.9948], ["Te", 0.1468, 0.4838, 0.1294], ["Mo", 0.4841, 0.3198, 0.0631], ["Te", 0.1509, 0.986, 0.9948], ["Te", 0.1502, 0.9859, 0.1296], ["Mo", 0.6496, 0.6522, 0.0624], ["Te", 0.3186, 0.3217, 0.996], ["Te", 0.3166, 0.3192, 0.13], ["Mo", 0.8165, 0.9859, 0.0608], ["Te", 0.4823, 0.6511, 0.9948], ["Te", 0.4838, 0.6536, 0.1296], ["Mo", 0.6461, 0.1485, 0.06], ["Te", 0.3139, 0.817, 0.9956], ["Te", 0.3165, 0.8185, 0.1296], ["Mo", 0.8161, 0.4869, 0.0626], ["Te", 0.4795, 0.1516, 0.9943], ["Te", 0.4838, 0.1512, 0.129], ["Mo", 0.9836, 0.8211, 0.0618], ["Te", 0.6491, 0.486, 0.995], ["Te", 0.6512, 0.4867, 0.1303], ["Mo", 0.9846, 0.3177, 0.0615], ["Te", 0.6479, 0.983, 0.9932], ["Te", 0.6497, 0.9858, 0.1278], ["Ga", 0.894, 0.0092, 0.6021], ["O", 0.0851, 0.3353, 0.2571], ["O", 0.0752, 0.839, 0.5666], ["Ga", 0.3544, 0.3417, 0.3939], ["O", 0.3819, 0.1651, 0.5323], ["Ga", 0.7799, 0.7396, 0.5318], ["O", 0.9514, 0.9304, 0.6435], ["Ga", 0.4384, 0.9642, 0.6002], ["Ga", 0.8018, 0.7105, 0.3002], ["O", 0.8188, 0.6795, 0.5906], ["Ga", 0.2046, 0.8012, 0.5468], ["O", 0.8949, 0.775, 0.4788], ["O", 0.4387, 0.4981, 0.8734], ["Ga", 0.6035, 0.1004, 0.407], ["O", 0.2011, 0.4871, 0.3507], ["Ga", 0.8392, 0.505, 0.7485], ["O", 0.9662, 0.6684, 0.7778], ["O", 0.968, 0.1905, 0.4935], ["Ga", 0.8479, 0.3711, 0.6641], ["O", 0.8388, 0.8369, 0.2585], ["Ga", 0.0976, 0.3377, 0.3906], ["O", 0.3653, 0.7418, 0.3167], ["O", 0.1625, 0.4175, 0.7192], ["O", 0.4421, 0.4759, 0.7174], ["N", 0.6689, 0.5394, 0.4249], ["O", 0.6036, 0.675, 0.7878], ["O", 0.7185, 0.5942, 0.8672], ["Ga", 0.1941, 0.7063, 0.2912], ["Ga", 0.8723, 0.9707, 0.7102], ["Ga", 0.9532, 0.2456, 0.5588], ["O", 0.0317, 0.1767, 0.5983], ["O", 0.7146, 0.3613, 0.7037], ["Ga", 0.2791, 0.5773, 0.6054], ["Ga", 0.0608, 0.8865, 0.5034], ["O", 0.8988, 0.2483, 0.6653], ["N", 0.8888, 0.2566, 0.8676], ["N", 0.2019, 0.8463, 0.2631], ["O", 0.6305, 0.5778, 0.5332], ["Ga", 0.4653, 0.5439, 0.6541], ["O", 0.2234, 0.1675, 0.8971], ["Ga", 0.2082, 0.2751, 0.6005], ["O", 0.1878, 0.8718, 0.476], ["Ga", 0.4199, 0.7619, 0.505], ["Ga", 0.0284, 0.3845, 0.8339], ["Ga", 0.2643, 0.9731, 0.3116], ["O", 0.6343, 0.703, 0.6712], ["O", 0.1459, 0.9729, 0.3539], ["Ga", 0.2153, 0.4424, 0.5118], ["O", 0.2217, 0.8162, 0.8345], ["Ga", 0.7235, 0.0933, 0.6471], ["O", 0.8656, 0.6042, 0.2902], ["O", 0.7093, 0.1072, 0.4594], ["Ga", 0.0265, 0.5238, 0.5718], ["O", 0.5592, 0.4625, 0.6434], ["O", 0.1016, 0.6421, 0.5257], ["O", 0.4327, 0.6748, 0.6354], ["O", 0.8669, 0.3646, 0.2925], ["Ga", 0.0077, 0.809, 0.7393], ["N", 0.6554, 0.2512, 0.3697], ["O", 0.3378, 0.5673, 0.7887], ["O", 0.0338, 0.7568, 0.6748], ["Ga", 0.5709, 0.4213, 0.7174], ["O", 0.9654, 0.5892, 0.8832], ["O", 0.8584, 0.4827, 0.3881], ["Ga", 0.3135, 0.5723, 0.4034], ["O", 0.1697, 0.3878, 0.8621], ["Ga", 0.5781, 0.8188, 0.6581], ["O", 0.1736, 0.5639, 0.2561], ["O", 0.8582, 0.9186, 0.5399], ["O", 0.2637, 0.12, 0.4326], ["N", 0.9287, 0.2805, 0.3968], ["Ga", 0.5343, 0.241, 0.3201], ["Ga", 0.4803, 0.7191, 0.7749], ["Ga", 0.7451, 0.2621, 0.8401], ["O", 0.2986, 0.2141, 0.6269], ["O", 0.459, 0.1081, 0.633], ["O", 0.6288, 0.3329, 0.4752], ["O", 0.5914, 0.1217, 0.5435], ["O", 0.3268, 0.6038, 0.5366], ["O", 0.4388, 0.9671, 0.8997], ["O", 0.1084, 0.0552, 0.5106], ["O", 0.3779, 0.4593, 0.2647], ["N", 0.1832, 0.2541, 0.376], ["Ga", 0.0089, 0.2671, 0.7143], ["Ga", 0.7904, 0.4495, 0.2592], ["N", 0.2598, 0.2615, 0.7852], ["Ga", 0.7255, 0.2961, 0.5654], ["O", 0.1436, 0.5914, 0.6268], ["O", 0.2952, 0.441, 0.6239], ["O", 0.8017, 0.4169, 0.8081], ["Ga", 0.5979, 0.8477, 0.4328], ["O", 0.5434, 0.8341, 0.7235], ["O", 0.7979, 0.0935, 0.574], ["Ga", 0.2742, 0.2013, 0.4947], ["O", 0.6309, 0.6138, 0.3147], ["O", 0.4052, 0.3548, 0.4616], ["Ga", 0.5749, 0.1929, 0.6877], ["O", 0.0191, 0.1166, 0.8243], ["O", 0.6176, 0.3808, 0.2715], ["O", 0.2371, 0.31, 0.5313], ["O", 0.9609, 0.9897, 0.4227], ["Ga", 0.2852, 0.9816, 0.4268], ["O", 0.0245, 0.1236, 0.7146], ["Ga", 0.6903, 0.404, 0.4094], ["Ga", 0.9498, 0.6322, 0.3539], ["O", 0.3189, 0.6736, 0.8891], ["Ga", 0.601, 0.6082, 0.3841], ["N", 0.5995, 0.8572, 0.5026], ["Ga", 0.4085, 0.2421, 0.7848], ["O", 0.379, 0.8744, 0.5357], ["O", 0.194, 0.4506, 0.4458], ["O", 0.6826, 0.3325, 0.8869], ["Ga", 0.8687, 0.2462, 0.4607], ["Ga", 0.1246, 0.5451, 0.7369], ["O", 0.3883, 0.1062, 0.8205], ["O", 0.5717, 0.9431, 0.6179], ["O", 0.4273, 0.5218, 0.3847], ["Ga", 0.8011, 0.5116, 0.8649], ["Ga", 0.4345, 0.2254, 0.5987], ["Ga", 0.8416, 0.3337, 0.3589], ["Ga", 0.0065, 0.4344, 0.2478], ["O", 0.7299, 0.5647, 0.7289], ["Ga", 0.3241, 0.5442, 0.8605], ["O", 0.2275, 0.7089, 0.7232], ["O", 0.8656, 0.8288, 0.7363], ["Ga", 0.1253, 0.0867, 0.3874], ["O", 0.607, 0.3503, 0.5732], ["Ga", 0.2461, 0.9632, 0.8067], ["Ga", 0.1767, 0.7378, 0.6646], ["O", 0.8887, 0.7456, 0.3627], ["Ga", 0.5732, 0.5388, 0.8336], ["Ga", 0.244, 0.4684, 0.2866], ["Ga", 0.7025, 0.6975, 0.7323], ["O", 0.6283, 0.0837, 0.708], ["O", 0.4112, 0.1079, 0.291], ["Ga", 0.0669, 0.6651, 0.8304], ["N", 0.4035, 0.7333, 0.4305], ["O", 0.6892, 0.1085, 0.814], ["Ga", 0.674, 0.5187, 0.5934], ["Ga", 0.6203, 0.9852, 0.7638], ["Ga", 0.5094, 0.4527, 0.2921], ["Ga", 0.8563, 0.8149, 0.4161], ["Ga", 0.377, 0.8266, 0.8612], ["Ga", 0.9603, 0.0409, 0.4891], ["O", 0.2712, 0.85, 0.6165], ["Ga", 0.1772, 0.2423, 0.8504], ["Ga", 0.6633, 0.0218, 0.5252], ["Ga", 0.4024, 0.834, 0.3772], ["Ga", 0.5724, 0.4576, 0.4808], ["O", 0.4682, 0.3414, 0.3467], ["O", 0.5434, 0.403, 0.7924], ["O", 0.3222, 0.921, 0.3704], ["Ga", 0.8687, 0.1269, 0.813], ["O", 0.1058, 0.6626, 0.3489], ["O", 0.7035, 0.2283, 0.6294], ["N", 0.1315, 0.9622, 0.764], ["Ga", 0.1119, 0.1022, 0.7674], ["O", 0.8558, 0.3142, 0.5229], ["O", 0.9616, 0.4893, 0.7107], ["O", 0.4921, 0.8538, 0.8109], ["O", 0.46, 0.0622, 0.4445], ["O", 0.5781, 0.948, 0.3819], ["O", 0.0884, 0.4111, 0.559], ["O", 0.8694, 0.4525, 0.601], ["Ga", 0.5129, 0.1713, 0.4968], ["O", 0.099, 0.5407, 0.8062], ["O", 0.9539, 0.2806, 0.7764], ["O", 0.4707, 0.2431, 0.7191], ["O", 0.6905, 0.7807, 0.4042], ["Ga", 0.298, 0.4171, 0.7534], ["Ga", 0.9715, 0.8031, 0.6212], ["O", 0.771, 0.9704, 0.6578], ["O", 0.9058, 0.4719, 0.2101], ["O", 0.7863, 0.0005, 0.7643], ["H", 0.0409, 0.2471, 0.2684], ["H", 0.4304, 0.7855, 0.292], ["H", 0.9248, 0.8704, 0.2479], ["H", 0.2559, 0.8779, 0.2318], ["H", 0.8946, 0.2467, 0.905], ["H", 0.4521, 0.0362, 0.8782], ["H", 0.309, 0.1875, 0.8913], ["H", 0.6743, 0.3035, 0.921]]}, "structure_after_r2scan": {"lattice_angstrom": [[12.271, 0.0, 0.0], [-6.135, 10.627, 0.0], [0.0, 0.0, 26.756]], "sites_fractional": [["Mo", 0.0772, 0.6208, 0.0656], ["Te", 0.7573, 0.3003, 0.007], ["Te", 0.7537, 0.2962, 0.1266], ["Mo", 0.2592, 0.9836, 0.0648], ["Te", 0.9242, 0.6357, 0.9963], ["Te", 0.9276, 0.6411, 0.1349], ["Mo", 0.0804, 0.122, 0.0654], ["Te", 0.7574, 0.8011, 0.0037], ["Te", 0.7591, 0.8016, 0.1274], ["Mo", 0.2608, 0.483, 0.0658], ["Te", 0.9267, 0.1343, 0.9961], ["Te", 0.9272, 0.1351, 0.1356], ["Mo", 0.4408, 0.8005, 0.0647], ["Te", 0.0928, 0.4688, 0.9957], ["Te", 0.0925, 0.4671, 0.1337], ["Mo", 0.4428, 0.3018, 0.0667], ["Te", 0.0928, 0.9695, 0.9947], ["Te", 0.0933, 0.9691, 0.1352], ["Mo", 0.5778, 0.6192, 0.0663], ["Te", 0.2626, 0.3037, 0.0046], ["Te", 0.2608, 0.302, 0.1277], ["Mo", 0.7591, 0.9827, 0.066], ["Te", 0.4274, 0.6334, 0.9955], ["Te", 0.4262, 0.6358, 0.1357], ["Mo", 0.5735, 0.1151, 0.0649], ["Te", 0.2584, 0.8011, 0.003], ["Te", 0.2605, 0.8023, 0.1259], ["Mo", 0.7591, 0.484, 0.0669], ["Te", 0.4257, 0.1361, 0.995], ["Te", 0.4249, 0.1323, 0.1358], ["Mo", 0.9401, 0.8047, 0.0649], ["Te", 0.5933, 0.4681, 0.9962], ["Te", 0.5936, 0.469, 0.1371], ["Mo", 0.9396, 0.3005, 0.0657], ["Te", 0.5938, 0.9669, 0.9949], ["Te", 0.591, 0.9661, 0.1354], ["Ga", 0.9025, 0.0104, 0.601], ["O", 0.0949, 0.3357, 0.2609], ["O", 0.0822, 0.838, 0.5676], ["Ga", 0.3706, 0.3523, 0.392], ["O", 0.3953, 0.1681, 0.5291], ["Ga", 0.7935, 0.7417, 0.5309], ["O", 0.9598, 0.9319, 0.6423], ["Ga", 0.4453, 0.9606, 0.6011], ["Ga", 0.8203, 0.7204, 0.2988], ["O", 0.8275, 0.68, 0.5902], ["Ga", 0.2133, 0.8007, 0.5478], ["O", 0.909, 0.7775, 0.4783], ["O", 0.4406, 0.4915, 0.8694], ["Ga", 0.6234, 0.1106, 0.405], ["O", 0.2183, 0.4904, 0.3491], ["Ga", 0.8464, 0.5055, 0.7486], ["O", 0.9724, 0.6684, 0.7777], ["O", 0.9809, 0.1929, 0.4925], ["Ga", 0.858, 0.3719, 0.6645], ["O", 0.8616, 0.8582, 0.2639], ["Ga", 0.1132, 0.3451, 0.3899], ["O", 0.3798, 0.7508, 0.3169], ["O", 0.1713, 0.4183, 0.7181], ["O", 0.4493, 0.4763, 0.7162], ["N", 0.6847, 0.5476, 0.4228], ["O", 0.6094, 0.6747, 0.7867], ["O", 0.7277, 0.5961, 0.8638], ["Ga", 0.2095, 0.7115, 0.2879], ["Ga", 0.8796, 0.9731, 0.7105], ["Ga", 0.9654, 0.2468, 0.5577], ["O", 0.043, 0.1775, 0.5968], ["O", 0.7246, 0.3618, 0.7034], ["Ga", 0.2875, 0.5782, 0.6045], ["Ga", 0.0723, 0.8905, 0.505], ["O", 0.908, 0.2487, 0.6652], ["N", 0.8951, 0.2574, 0.8675], ["N", 0.2264, 0.8565, 0.2621], ["O", 0.6426, 0.5812, 0.5312], ["Ga", 0.4727, 0.545, 0.6533], ["O", 0.233, 0.1604, 0.8924], ["Ga", 0.2191, 0.2766, 0.5976], ["O", 0.2034, 0.8757, 0.4816], ["Ga", 0.4318, 0.7662, 0.5041], ["Ga", 0.0353, 0.3859, 0.8346], ["Ga", 0.2745, 0.9799, 0.3114], ["O", 0.6422, 0.704, 0.67], ["O", 0.1439, 0.997, 0.3337], ["Ga", 0.2286, 0.447, 0.5101], ["O", 0.2279, 0.8164, 0.8328], ["Ga", 0.732, 0.0941, 0.6475], ["O", 0.8778, 0.6089, 0.2884], ["O", 0.7263, 0.1131, 0.4576], ["Ga", 0.0355, 0.5222, 0.5708], ["O", 0.5661, 0.4637, 0.6417], ["O", 0.1111, 0.6425, 0.5257], ["O", 0.4384, 0.6758, 0.6361], ["O", 0.8898, 0.3796, 0.2914], ["Ga", 0.014, 0.8098, 0.7403], ["N", 0.6767, 0.2635, 0.3698], ["O", 0.3435, 0.5691, 0.7871], ["O", 0.041, 0.7571, 0.6754], ["Ga", 0.5778, 0.4227, 0.7166], ["O", 0.9734, 0.5882, 0.8832], ["O", 0.8796, 0.4926, 0.3881], ["Ga", 0.3261, 0.5811, 0.4018], ["O", 0.1776, 0.3892, 0.8609], ["Ga", 0.5859, 0.8194, 0.6581], ["O", 0.1868, 0.5682, 0.2545], ["O", 0.8685, 0.9205, 0.5382], ["O", 0.267, 0.1079, 0.4309], ["N", 0.9444, 0.2873, 0.3959], ["Ga", 0.5528, 0.2513, 0.3212], ["Ga", 0.4874, 0.7212, 0.775], ["Ga", 0.7515, 0.2639, 0.8408], ["O", 0.307, 0.2118, 0.6228], ["O", 0.4686, 0.1076, 0.6312], ["O", 0.6507, 0.3457, 0.4751], ["O", 0.6093, 0.1301, 0.5415], ["O", 0.3399, 0.6076, 0.5358], ["O", 0.436, 0.9675, 0.8994], ["O", 0.1205, 0.059, 0.5105], ["O", 0.3931, 0.4656, 0.2648], ["N", 0.1977, 0.2584, 0.3833], ["Ga", 0.0179, 0.268, 0.7146], ["Ga", 0.8047, 0.4533, 0.2574], ["N", 0.2678, 0.2626, 0.7841], ["Ga", 0.7394, 0.2995, 0.5657], ["O", 0.1512, 0.5908, 0.6261], ["O", 0.3056, 0.4419, 0.6214], ["O", 0.8091, 0.4175, 0.8078], ["Ga", 0.6064, 0.8525, 0.4299], ["O", 0.5539, 0.8362, 0.7235], ["O", 0.8089, 0.0954, 0.5729], ["Ga", 0.2853, 0.2025, 0.4912], ["O", 0.6478, 0.6207, 0.3128], ["O", 0.4217, 0.3514, 0.4587], ["Ga", 0.5842, 0.1949, 0.687], ["O", 0.028, 0.12, 0.8242], ["O", 0.6321, 0.3851, 0.2713], ["O", 0.2508, 0.3138, 0.5281], ["O", 0.9746, 0.9905, 0.4216], ["Ga", 0.3074, 0.984, 0.4342], ["O", 0.0324, 0.1243, 0.7144], ["Ga", 0.7136, 0.4158, 0.4094], ["Ga", 0.9658, 0.6375, 0.351], ["O", 0.324, 0.6743, 0.8868], ["Ga", 0.6162, 0.6156, 0.3816], ["N", 0.6108, 0.8631, 0.5001], ["Ga", 0.4151, 0.2415, 0.7829], ["O", 0.3897, 0.8752, 0.5368], ["O", 0.2061, 0.4615, 0.4449], ["O", 0.6943, 0.3365, 0.8887], ["Ga", 0.8852, 0.2529, 0.4598], ["Ga", 0.1339, 0.545, 0.7377], ["O", 0.4022, 0.1043, 0.8145], ["O", 0.5809, 0.9437, 0.6178], ["O", 0.4435, 0.5317, 0.3874], ["Ga", 0.8089, 0.5121, 0.8655], ["Ga", 0.4447, 0.2243, 0.5965], ["Ga", 0.8622, 0.3445, 0.3571], ["Ga", 0.0211, 0.4363, 0.2409], ["O", 0.7377, 0.5656, 0.7269], ["Ga", 0.3306, 0.5452, 0.8596], ["O", 0.237, 0.708, 0.7225], ["O", 0.8723, 0.8298, 0.735], ["Ga", 0.1386, 0.0887, 0.3839], ["O", 0.6184, 0.3517, 0.5728], ["Ga", 0.2536, 0.9652, 0.8071], ["Ga", 0.1812, 0.7346, 0.6649], ["O", 0.9044, 0.7499, 0.3623], ["Ga", 0.5802, 0.5378, 0.8323], ["Ga", 0.2572, 0.4737, 0.2837], ["Ga", 0.7094, 0.698, 0.7316], ["O", 0.6352, 0.0841, 0.7076], ["O", 0.4365, 0.103, 0.3003], ["Ga", 0.0741, 0.6659, 0.8307], ["N", 0.4143, 0.7423, 0.4293], ["O", 0.6974, 0.1117, 0.8133], ["Ga", 0.6812, 0.5203, 0.5922], ["Ga", 0.6277, 0.9871, 0.7644], ["Ga", 0.5271, 0.4598, 0.289], ["Ga", 0.8674, 0.816, 0.4154], ["Ga", 0.3826, 0.8289, 0.8611], ["Ga", 0.9729, 0.0434, 0.4871], ["O", 0.2784, 0.8482, 0.6173], ["Ga", 0.1874, 0.2448, 0.8505], ["Ga", 0.6766, 0.0271, 0.5232], ["Ga", 0.4074, 0.8432, 0.3764], ["Ga", 0.5864, 0.4639, 0.4781], ["O", 0.4815, 0.3496, 0.3447], ["O", 0.5509, 0.4021, 0.7905], ["O", 0.3099, 0.9146, 0.3743], ["Ga", 0.8769, 0.1295, 0.8135], ["O", 0.1204, 0.6649, 0.3454], ["O", 0.713, 0.2291, 0.6292], ["N", 0.1367, 0.9628, 0.7651], ["Ga", 0.1189, 0.1039, 0.7678], ["O", 0.8708, 0.3185, 0.5228], ["O", 0.9712, 0.4915, 0.7105], ["O", 0.4998, 0.8562, 0.8108], ["O", 0.481, 0.0726, 0.4443], ["O", 0.5841, 0.9545, 0.3802], ["O", 0.1018, 0.4131, 0.5579], ["O", 0.8799, 0.4522, 0.601], ["Ga", 0.5339, 0.1848, 0.496], ["O", 0.1046, 0.5409, 0.806], ["O", 0.9633, 0.2826, 0.7764], ["O", 0.4782, 0.2451, 0.7162], ["O", 0.7029, 0.787, 0.4031], ["Ga", 0.3065, 0.4184, 0.7533], ["Ga", 0.9791, 0.8034, 0.622], ["O", 0.7804, 0.9724, 0.6573], ["O", 0.91, 0.466, 0.2064], ["O", 0.7947, 0.0037, 0.764], ["H", 0.0819, 0.2596, 0.2449], ["H", 0.4475, 0.7962, 0.2933], ["H", 0.9522, 0.9109, 0.2647], ["H", 0.2827, 0.8894, 0.2315], ["H", 0.9008, 0.2474, 0.905], ["H", 0.4532, 0.0389, 0.8785], ["H", 0.319, 0.2129, 0.9033], ["H", 0.7035, 0.315, 0.923]]}, "definitions": "The barrier for holes is the channel's valence edge less the insulator's, and that for electrons is the insulator's conduction edge less the channel's. By our own rule, the glass's valence edge passes over one filled level for every 20 anions, which in oxides usually puts it 0.2 to 0.7 eV under the highest, and with nitrogen can put it further. Its conduction edge passes over up to as many empty levels that are spread over fewer than ten atoms.", "run_times": ["r²SCAN and HSE06 on the channel in our DFT code, 2 runs (3 to 12 atoms): 17 to 235 s each on 16 vCPUs (AMD EPYC, Intel Xeon).", "melt, quench and vibrations of the glass with PET-MAD, 6 runs (124 atoms): 2,705 to 3,780 s each on 4 vCPUs (AMD EPYC).", "r²SCAN relaxation of the glass in our DFT code, 6 runs (124 atoms): 162 to 2,187 s each on 16 vCPUs (AMD EPYC, Intel Xeon).", "levels of the glass in our DFT code, once with HSE06 and twice with dielectric-dependent PBE0, 6 runs (124 atoms): 413 to 1,172 s each on 16 vCPUs (AMD EPYC, Intel Xeon).", "melt and quench of the film with PET-MAD, 16 runs (182 atoms): 3,112 to 6,368 s each on 4 vCPUs (AMD EPYC).", "relaxation of the sheet on the film with PET-MAD and D3, 16 runs (218 atoms): 325 to 1,156 s each on 4 vCPUs (AMD EPYC, Intel Xeon).", "r²SCAN+rVV10 relaxation of the stack in our DFT code, 16 runs (218 atoms): 138 to 274 s each on 16 vCPUs (AMD EPYC, Intel Xeon)."]}